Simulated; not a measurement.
{"formula": "Sc2IrPt", "space_group": "P4/mmm", "property": "surface energy and work function", "of": {"face": "(1 0 0)", "termination": "half a plane of IrPt, with 2 Sc at 1.60 Å beneath it as cut"}, "method": {"name": "r²SCAN on a slab", "program": "dft", "known_error": "In our r²SCAN tests, work functions were 0.2 eV too low on average and up to 0.7 (37 faces of 16 crystals), and five elements' mean surface energies within 21% of measurement; compounds' are untested."}, "notes": ["The surface stress is rough: in our test on one face of a metal, it went from 0.8 to 1.9 N/m with the mesh and the thickness.", "The cut leaves half of one plane on each side, and a face that ends in a whole plane can have very different values.", "The slab is bare and stoichiometric. A learned potential (PET-OMat) chose its cut and starting positions, from which r²SCAN relaxed it. A reconstruction may have been missed, and no other thickness was tried.", "The values leave out spin–orbit coupling."], "caution": "The crystal's structure or ground state is in some doubt; see the notes after the results.", "values": {"surface_energy_J_per_m2": 1.94, "work_function_eV": 4.1, "tensile_surface_stress_averaged_over_directions_N_per_m": 2.2, "outer_atoms_move_out_from_slab_middle_A": {"Ir": -0.39, "Pt": -0.12}}, "structure": {"cell": {"a": 3.189, "c": 6.737}, "sites": [["Sc", "2g", 0, 0, 0.2456], ["Ir", "1c", 0.5, 0.5, 0], ["Pt", "1d", 0.5, 0.5, 0.5]], "relaxed_in": "r²SCAN", "starting_structure": "a calculated one from the Alexandria database", "slab": {"atoms": 40, "thickness_A": 15.9, "surface_cell": {"a": 6.38, "b": 6.74, "gamma": 90.0}}}, "ground_state": {"method": "r²SCAN", "program": "dft", "energy_above_hull_meV_per_atom": 13, "magnetic_order": "none"}, "notes_on_the_results": {"notes": ["The cut breaks 18.6 Sc–Ir (2.80 Å), 18.6 Sc–Pt (2.83 Å), 9.3 Ir–Ir (3.19 Å), 9.3 Pt–Pt (3.19 Å) and 9.3 Sc–Sc (3.19 Å) bonds per nm², for the two new faces together.", "Another cut of this face gives 2.25 J/m², as the mean of its two sides.", "Another cut of this face gives 2.13 J/m².", "The remaining notes are on the crystal's structure and ground state.", "Learned potentials relaxed some other structures of this formula and put them higher, and DFT didn't calculate them, so one may still be lower."]}, "run_times": {"this_property": ["The learned potential PET-OMat, first guess at the structure, which DFT may not use (4 atoms): 7 s on 4 vCPUs (Intel Xeon).", "The learned potential PET-OMat, screening and relaxations of candidate slabs, 3 runs (at most 112 atoms): from 20 s (1 face) to 1.8 min (14 faces) on 16 vCPUs (AMD EPYC), summing to 2.5 min.", "r²SCAN relaxation in a fixed cell, 5 runs (cell with vacuum): from 12 s (16 atoms, 64 k-points, 6 steps) to 96 s (28 atoms, 48 k-points, 6 steps) on 16 vCPUs, summing to 3.6 min.", "r²SCAN relaxation in a fixed cell (8 atoms, 144 k-points, cell with vacuum, 4 steps): 26 s on 4 vCPUs (Intel Xeon).", "r²SCAN single point, 6 runs: from 8 s (8 atoms, 1,701 k-points) to 1.9 min (40 atoms, 81 k-points, cell with vacuum) on 16 vCPUs, summing to 5.4 min.", "r²SCAN single point, 6 runs: from 12 s (8 atoms, 1,440 k-points) to 41 s (16 atoms, 144 k-points, cell with vacuum) on 4 vCPUs, summing to 2.3 min.", "Together these used 3.3 vCPU-hours.", "These runs were for 6 cuts of its faces together."]}}